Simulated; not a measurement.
{"formula": "Al(OH)2I·2H2O", "space_group": "C2/c", "property": "refractive index and optical absorption", "method": {"name": "r²SCAN+rVV10 by independent particles, moved to HSE06's gap, without excitons, local fields, phonons or spin–orbit coupling", "program": "dft", "known_error": "In our tests on 54 crystals with direct gaps over 1.2 eV, it missed the refractive index measured below the gap by 3% on average, while Abbe numbers were about a quarter too high, and absorption near the edge was often only half the measured."}, "notes": ["Local fields would lower the index and the absorption most for light polarised perpendicular to its chains. If p, d or f levels of I form a band edge, spin–orbit coupling mixes them, which can shrink the spread between polarisations.", "The remaining notes are on the crystal's structure and ground state.", "The gap in r²SCAN+rVV10 is typically 20 to 30% too narrow, by our tests.", "With spin–orbit coupling a gap in r²SCAN+rVV10 is usually too narrow, so it needn't be nearer the real one than the gap without."], "caution": "Some of these results are doubtful; see the notes after them.", "values": {"refractive_index_at_long_wavelengths": 1.66, "electronic_permittivity": 2.74, "refractive_index_at_589_nm": 1.68, "refractive_index_at_589_nm_by_polarisation": {"along b": 1.66, "at 4° from c": 1.66, "nearly perpendicular to the bc plane": 1.72}, "birefringence_at_long_wavelengths": 0.057, "birefringence_at_589_nm": 0.061, "abbe_number": 37, "onset_of_direct_absorption_at_1_per_μm_eV": 5.6, "onset_above_band_gap_eV": 0.07, "onset_of_direct_absorption_at_10_per_μm_eV": 6.3, "direct_absorption_at_589_nm_per_μm": 0, "efficiency_of_an_ideal_solar_cell_0.5_μm_thick_by_direct_absorption_percent": 0.0}, "structure": {"cell": {"a": 9.546, "b": 13.448, "c": 5.171, "beta": 121.73}, "sites": [["Al", "4e", 0, 0.0489, 0.25], ["O", "8f", 0.122, 0.0396, 0.6691], ["O", "8f", 0.1388, 0.1605, 0.2743], ["H", "8f", 0.0899, 0.2127, 0.1187], ["H", "8f", 0.2239, 0.072, 0.8126], ["H", "8f", 0.2454, 0.1457, 0.2997], ["I", "4e", 0, 0.6468, 0.25]], "relaxed_in": "r²SCAN+rVV10", "starting_structure": "a calculated one from the Alexandria database"}, "ground_state": {"method": "r²SCAN+rVV10", "program": "dft", "energy_above_hull_meV_per_atom": 0, "magnetic_order": "none"}, "notes_on_the_results": {"notes": ["Every transition is moved up by 0.67 eV, which makes the least direct gap 5.54 eV, as in HSE06. That is also its band gap, to within 0.02 eV.", "The transition across r²SCAN+rVV10's least direct gap, at Γ, is allowed: its Kane energy 2|p|²/m is 2.03 eV, as a mean over polarisations. Another strong transition lies only 0.09 eV higher, and isn't counted.", "Some polarisation reaches 1 per μm at 5.55 eV, and at 5.83 eV all of them do, a spread of 0.28 eV. The first polarisation lies along b and the last nearly perpendicular to the bc plane, 90° apart.", "Up to 13 eV, the mean ε₂, smoothed by 0.1 eV, has a peak of 5.5 at 8.5 eV.", "Spin–orbit coupling, which is left out, narrows the least direct gap by 0.27 eV, and may move the onsets by as much.", "The onsets share the error of HSE06's gap. In our tests on crystals other than halides to which it gave 4 to 6 eV, HSE06 missed 14 measured band gaps by 0.4 eV on average, nearly always too narrow, and 28 edges of absorption by as much, either way."]}, "run_times": {"this_property": ["HSE06 single point with band energies (24 atoms, 24 k-points, bands at 5 k-points): 21 s on 16 vCPUs (Intel Xeon).", "r²SCAN+rVV10 single point with independent-particle optics (24 atoms, 72 k-points, 36-point k-mesh for the optics, 115 bands, k·p interpolation between the k-points): 11 s on 16 vCPUs (AMD EPYC).", "r²SCAN+rVV10 single point with independent-particle optics (24 atoms, 72 k-points, 1 k-point for the optics, 43 empty bands): 10 s on 16 vCPUs (AMD EPYC).", "Together these used 11 vCPU-minutes."]}}